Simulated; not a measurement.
{"formula": "C19H16O", "space_group": "Cc", "property": "Bader charges", "method": {"name": "r²SCAN+rVV10, with Bader's analysis of the density", "program": "our DFT code", "known_error": "In our tests on over 100 crystals, our DFT code's and VASP's mean charges of an element differed by 0.01 e in the median, and by about 0.3 e at most, in perchlorates, where our DFT code's match a calculation with all the electrons."}, "notes": ["Sites are numbered by element in the order of the structure's list, and are given only where an element's atoms differ by 0.05 e or more.", "A Bader charge is not an oxidation state: in a salt it's usually smaller, and in an alloy it also counts how the atoms share the space.", "Our own script averages the atoms' charges, and gives any maximum of the density on a bond between two like atoms of a non-metal or metalloid to those atoms.", "The remaining notes are on the crystal's structure and ground state.", "In a crystal of molecules, the gap in r²SCAN+rVV10 was typically 35 to 45% narrower than by G₀W₀ in our tests."], "structure": {"cell": {"a": 26.616, "b": 7.493, "c": 6.959, "beta": 103.32}, "sites": [["C", "4a", 0, 0.0735, 0], ["C", "4a", 0.0125, 0.2657, 0.5202], ["C", "4a", 0.0676, 0.2517, 0.5027], ["C", "4a", 0.0831, 0.3379, 0.3481], ["C", "4a", 0.1045, 0.1585, 0.6418], ["C", "4a", 0.1343, 0.3325, 0.3326], ["C", "4a", 0.1555, 0.1516, 0.6256], ["C", "4a", 0.1707, 0.239, 0.4717], ["C", "4a", 0.2454, 0.2029, 0.0815], ["C", "4a", 0.2588, 0.3467, 0.9766], ["C", "4a", 0.2826, 0.0757, 0.1611], ["C", "4a", 0.309, 0.3663, 0.9549], ["C", "4a", 0.3326, 0.0931, 0.1368], ["C", "4a", 0.3471, 0.2403, 0.0364], ["C", "4a", 0.4009, 0.2534, 0.0254], ["C", "4a", 0.4102, 0.4057, 0.5013], ["C", "4a", 0.4278, 0.4035, 0.0096], ["C", "4a", 0.4589, 0.2999, 0.5018], ["C", "4a", 0.4825, 0.4037, 0.0077], ["H", "4a", 0.011, 0.3279, 0.662], ["H", "4a", 0.039, 0.1131, -0.0006], ["H", "4a", 0.0545, 0.409, 0.2383], ["H", "4a", 0.0935, 0.0902, 0.7636], ["H", "4a", 0.1453, 0.4021, 0.2116], ["H", "4a", 0.1835, 0.0792, 0.7355], ["H", "4a", 0.2107, 0.2338, 0.4612], ["H", "4a", 0.2061, 0.1883, 0.0969], ["H", "4a", 0.2296, 0.4432, 0.9096], ["H", "4a", 0.2726, -0.038, 0.2412], ["H", "4a", 0.318, 0.4775, 0.8696], ["H", "4a", 0.3617, -0.0059, 0.1982], ["H", "4a", 0.3816, 0.3718, 0.3668], ["H", "4a", 0.3936, 0.3672, 0.6252], ["H", "4a", 0.4217, 0.1272, 0.0424], ["H", "4a", 0.4916, 0.1408, 0.9099], ["O", "4a", 0.4619, 0.1368, 0.5042]], "relaxed_in": "r²SCAN+rVV10", "starting_structure": "a measured one from the Crystallography Open Database"}, "values": {"mean_charges_e": {"C": 0.01, "H": 0.06, "O": -1.22}, "charges_of_unlike_sites_e": {"C1": -0.07, "C2": 0.01, "C3": -0.02, "C4": -0.05, "C5": -0.05, "C6": -0.05, "C7": -0.05, "C8": -0.06, "C9": -0.06, "C10": -0.04, "C11": -0.04, "C12": -0.05, "C13": -0.05, "C14": -0.02, "C15": -0.05, "C16": -0.05, "C17": -0.05, "C18": 1.01, "C19": -0.05, "H1": 0.06, "H2": 0.08, "H3": 0.06, "H4": 0.05, "H5": 0.05, "H6": 0.05, "H7": 0.04, "H8": 0.05, "H9": 0.06, "H10": 0.06, "H11": 0.06, "H12": 0.06, "H13": 0.06, "H14": 0.06, "H15": 0.11, "H16": 0.09}, "mean_basin_volumes_Å3": {"C": 10.7, "H": 6.5, "O": 19.2}}, "ground_state": {"method": "r²SCAN+rVV10", "program": "our DFT code", "energy_above_hull_meV_per_atom": 174, "magnetic_order": "none"}, "notes_on_the_results": {"notes": ["The basins leave out 3% of the cell, where the density is under 0.001 electrons per bohr³.", "The remaining notes are on the crystal's structure and ground state.", "Its volume ends 7% smaller than in the measured structure from which it began. The calculation leaves out thermal and zero-point expansion."]}, "run_times": {"this_property": ["Our DFT code, r²SCAN+rVV10 single point with Bader charges (72 atoms, 64 k-points): 48 s on 16 vCPUs (AMD EPYC)."]}}